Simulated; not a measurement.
{"formula": "C12H18AgN5O3S", "space_group": "Pmn2_1", "property": "effective masses", "method": {"name": "r²SCAN+rVV10 without spin–orbit coupling or phonons, as the bare bands' conductivity masses, averaged over each edge's carriers at 300 K", "program": "The DFT code and BoltzTraP2 26.3.1"}, "notes": ["The layers lie in the ac plane.", "A carrier's mass is the harmonic mean over directions.", "The distance to the next band is the least at one k-point, among the states within 0.1 eV of the edge.", "A density-of-states mass gives the effective density of states at 300 K, and can lie under the conductivity mass where a band isn't parabolic.", "Values are capped at 50 mₑ. A heavier mass is only rough, and the interpolation's noise can make it far too light.", "Coordinates of k are in the reciprocal axes of the conventional cell.", "The remaining notes are on the crystal's structure and ground state.", "r²SCAN+rVV10 puts Cu's and Ag's filled d levels too high, so such a compound's gap is typically 0.6 to 1.1 eV too narrow, and can close."], "caution": "Some of these results are doubtful; see the notes after them.", "structure": {"cell": {"a": 6.57, "b": 13.083, "c": 8.268}, "sites": [["Ag", "2a", 0, 0.1117, 0.0111], ["C", "2a", 0, 0.3505, 0.5873], ["C", "2a", 0, 0.5426, 0.437], ["C", "2a", 0, 0.8528, 0.9512], ["C", "2a", 0, 0.8768, 0.543], ["C", "4b", 0.1838, 0.3978, 0.5469], ["C", "4b", 0.1804, 0.772, 0.7358], ["C", "4b", 0.1842, 0.4924, 0.4729], ["C", "4b", 0.1831, 0.955, 0.7605], ["O", "2a", 0, 0.1532, 0.5429], ["O", "4b", 0.1851, 0.2202, 0.7744], ["N", "2a", 0, 0.6378, 0.3726], ["N", "2a", 0, 0.7667, 0.8379], ["N", "2a", 0, 0.9522, 0.8634], ["N", "4b", 0.1865, 0.8698, 0.6431], ["H", "2a", 0, 0.8155, 0.4544], ["H", "2a", 0, 0.9507, 0.4822], ["H", "4b", 0.1358, 0.849, 0.0264], ["H", "4b", 0.1312, 0.672, 0.3382], ["H", "4b", 0.1792, 0.7087, 0.6499], ["H", "4b", 0.1872, 0.0272, 0.6947], ["H", "4b", 0.1732, 0.4709, 0.9416], ["H", "4b", 0.1733, 0.6401, 0.0721], ["H", "4b", 0.1842, 0.0524, 0.3389], ["H", "4b", 0.1838, 0.2316, 0.3116], ["S", "2a", 0, 0.2284, 0.6749]], "relaxed_in": "r²SCAN+rVV10", "starting_structure": "a measured one from the Crystallography Open Database"}, "values": {"electron_mass_mₑ": 5.5, "electron_masses_by_direction_mₑ": {"along a": 3.3, "along c": 4.4, "along b": "over 50"}, "electron_mass_within_layers_mₑ": 3.8, "electron_density_of_states_mass_mₑ": 8.6, "effective_density_of_conduction_states_at_300_K_per_cm3": 6.4e+20, "conduction_bottom_at": "zone-boundary point k = (0.5, 0.5, 0.5)", "distance_to_the_next_conduction_band_eV": 0.0, "hole_mass_mₑ": 13, "hole_masses_by_direction_mₑ": {"along c": 8.2, "along a": 17, "along b": 19}, "hole_mass_within_layers_mₑ": 11, "hole_density_of_states_mass_mₑ": 8.3, "effective_density_of_valence_states_at_300_K_per_cm3": 6e+20, "valence_top_at": "Γ", "distance_to_the_next_valence_band_eV": 0.0}, "ground_state": {"method": "r²SCAN+rVV10", "program": "dft", "energy_above_hull_meV_per_atom": 224, "magnetic_order": "none"}, "notes_on_the_results": {"notes": ["The conduction band comes within 0.02 eV of its bottom at Γ too.", "Electrons, whose edge lies at the zone-boundary point k = (0.5, 0.5, 0.5): 3.26 mₑ along a, 4.40 along c and 64 along b, with a harmonic mean of 5.46. Within the layers the mass runs from 3.26 mₑ along a to 4.40 along c, with a harmonic mean of 3.75. Their band comes within 0.02 eV of that edge at Γ, where the gap counts as direct. Their density-of-states mass, with all bands and valleys, is 8.64 mₑ. Two bands meet at the edge, to within 5 meV.", "HSE06 puts a band edge in another valley, so the masses may differ from these.", "The remaining notes are on the crystal's structure and ground state.", "Its volume ends 5% smaller than in the measured structure from which it began. The calculation leaves out thermal and zero-point expansion."], "on_the_method": {"known_error": "We have no test on bands as narrow as its electrons' and holes', whose masses depend strongly on the functional, and whose real carriers often hop as small polarons."}}, "run_times": {"this_property": ["r²SCAN+rVV10 single point with band energies, 7 runs (80 atoms, 18 k-points): from 18 s (bands at 1 k-point) to 4.5 min (bands at 320 k-points) on 16 vCPUs (AMD EPYC), summing to 14 min.", "BoltzTraP2, band interpolation and Boltzmann transport (80 atoms, 10 bands, 388 irreducible k-points): 7 s on 4 vCPUs (Intel Xeon).", "Together these used 3.9 vCPU-hours."]}}